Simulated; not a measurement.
{"title": "Selective deposition: H₂ [hydrogen] on what Mo(CO)₆ [hexacarbonylmolybdenum] leaves on amorphous MoO₃ with 4.1 OH per nm² (a model of molybdenum's native oxide)", "notation": "A star marks what is bound to the surface. CO is carbonyl. Where an atom is called the face's, it may be the fragment's.", "series": [{"series": "Selective deposition: H₂ [hydrogen] on what Mo(CO)₆ [hexacarbonylmolybdenum] leaves on each surface", "what_changes": "the surface"}, {"series": "Selective deposition: H₂ [hydrogen] on what each precursor leaves on amorphous MoO₃ with 4.1 OH per nm² (a model of molybdenum's native oxide)", "what_changes": "the precursor"}, {"series": "Selective deposition: each co-reactant on what Mo(CO)₆ [hexacarbonylmolybdenum] leaves on amorphous MoO₃ with 4.1 OH per nm² (a model of molybdenum's native oxide)", "what_changes": "the co-reactant"}], "method": {"slab": "The slab is a free film of fixed area, which a learned potential quenched from the melt, gave three split water molecules on top, and annealed. r²SCAN+rVV10 then relaxed it, and found no lower form in three anneals of 2 ps from 600 K. Its lower part is held, and its back is bare. It carries the product of the fastest first reaction that was found, Mo(CO)₆ → Mo(CO)₅* + CO. For this record DFT relaxed all but the 43 held atoms of the slab's 116 (Mo₂₅C₅H₆O₈₀), in a periodic cell of 13.00 by 13.00 Å at 120° (1.46 nm²) that is 30 Å high.", "dft": "Plane-wave PAW DFT, with a cutoff of 540 eV (around which the plane waves fade out), the Γ point alone, Gaussian smearing of 0.01 eV and a dipole correction. Each gas is one molecule in a box, at the same cutoff. Structures were converged on r²SCAN+rVV10's own forces, to 0.03 eV/Å unless a doubt says otherwise, by our optimiser, in which a learned potential only chooses the next point. Each energy is then a single point with a search for lower electronic states, magnetic ones included. The values in HSE06-D3(BJ), optB88-vdW and rev-vdW-DF2 are such single points on r²SCAN+rVV10's structures, and not those methods' own minima or saddles. The values on a finer k-mesh are single points on the same structures. ωB97M-V was run only where r²SCAN+rVV10 gives the slab a gap of over 1.2 eV in all the states concerned.", "search_for_poses": "The bound state is the lowest unreacted one that the searches for reactions met, so only places near the reacting sites were tried.", "search_for_reactions": "The sorts of reaction were chosen by rule, from the molecule's groups and the face's sites. Each was searched with the potential PET-MAD (PET-MAD-S 1.6, learned from r²SCAN without spin), with D3(BJ) added, from many docked starts at a few sites of each kind, by climbing from half-made bonds and by driving them. A second search with a learned potential proposed further paths. DFT followed the likeliest paths of the likeliest sorts, going by their tops and by how firmly their products are held. A product is its own path's, where one was joined, and a lower one may lie at another site. No barrier was searched for between the gas, the bound state and a path's own start. A lower path, or another reaction altogether, may exist.", "warnings": "The optimiser's points go through the program's interface for dynamics, which can warn of a trajectory's energy whenever the search jumps to an unrelated structure. A real change of electronic state at a given structure shows against its single point, and is then listed as a doubt.", "states": "All of these are r²SCAN+rVV10's, unless a key names another method. An atom's number is its place in the cell, and a bonded neighbour is any atom within about 1.3 times the sum of the covalent radii, which at a saddle can be a mere contact. An imaginary wavenumber is from DFT's curvature along a direction that the optimiser's model gave, so its size is a lower limit. Atoms' moments are Hirshfeld's. A slab's gap and edges are those of the whole thin slab at its k-points, surface states and underside included, so they aren't the material's own. Where a molecule has no bound empty level, its LUMO is a state of its box. The dipole is the whole cell's, and is positive where its positive end is on top. Positions are those of the molecule and the atoms that hold it, with the vacuum along +z."}, "known_errors": ["This method's transition states missed our check against measurements: r²SCAN+rVV10 put 18 of 19, mostly of small molecules on silicon and metals, lower against the gas than experiments do, and was off by 0.38 eV on average (76% of their mean size, or 3.7 decades in a rate at 250 °C), and rev-vdW-DF2 by 0.30 eV (59%). A second check judged r²SCAN+rVV10's mean errors by pass marks that we fixed beforehand. Its measurements are mostly of small molecules, and its desorptions mostly of weakly bound ones, near 200 K. The 55 free-energy barriers to desorption from metals were 22% off, mostly too high, which passes, but is no better than guessing one value for all (rev-vdW-DF2 was 30% off, mostly too low, and misses). Without Au and Ag r²SCAN+rVV10's error is 32%, which would miss. The 31 on bare oxides and graphite were 18% off, which passes (rev-vdW-DF2 was 29% off, and misses). The 20 prefactors of desorption were 1.5 decades off, mostly too high, which only just passes, but is no better than guessing one value for all. The 16 free-energy barriers to a first reaction on metals were 26% off, mostly too low, which misses (rev-vdW-DF2 was 26% off, mostly too low, and misses). The 14 free-energy barriers to a layer's decomposition on metals were 51% off, mostly too high, which misses, and is no better than guessing one value for all (rev-vdW-DF2 was 50% off, and misses). The worst was four times too high, in a perfect layer that left its fragments no free site, and 3 more layers gave no value. The 10 chances that a precursor reacts at a collision were 4.2 decades off, too high in 8, which misses, and is no better than guessing one value for all (rev-vdW-DF2 was 4.0 decades off, too high in 8, and misses). About half of those references are our estimates from the dose that saturates a face, whereas the calculation is for its best site. The 12 chances that H₂ or CH₄ reacts at a collision with a metal were 1.6 decades off, too high in 12, which passes (rev-vdW-DF2 was 1.0 decades off, too high in 10, and passes). The 43 full layers' densities were 27% off, which misses. On metals the outcome was right for 42 of 43 molecules that react on heating, and 18 of 27 that leave whole, which misses. Another 5 of its slowest cases hadn't ended. No rate was checked for a precursor of Mo, Ru or Hf, on a native oxide, or for any precursor on a layer.", "In r²SCAN+rVV10, 39 bound states moved by 0.02 eV on average (1% of the binding), and by 0.2 eV at most. The tops of 34 fastest reactions moved by 0.11 eV (11% of the barrier): four were lower by 0.1 to 0.5 eV, and three were higher, the worst by 0.8 and 1.2 eV. Once a slower reaction's top fell by 0.5 eV, which made it the fastest. Both searches share their potentials and their rules for sites, so they can miss the same path.", "Outside the rates, energies are electronic ones, extrapolated to no smearing, with no zero-point, thermal or entropy terms and no spin–orbit coupling. They hold for this slab and coverage, and the slab's size wasn't varied for this case.", "The face is one ideal slab, without steps, defects or impurities other than any that its description names, and it carries one such molecule in each cell.", "These are calculated steps on ideal slabs, and no forecast of whether or where a film grows, even where the methods agree. A rule that we built on such steps called 22 of 50 published cases of selective deposition rightly (44%), where always saying “no selectivity” gets 25."], "doubts": ["This is one patch of 1.5 nm² of one glass, whose sites differ from each other and from other patches'. It has a hollow about 5 Å deep. All of its Mo is Mo(VI), where a real native oxide has lower oxides and the metal beneath it, which can take or give electrons.", "The fragment is taken as given. By r²SCAN+rVV10 at 250 °C and 10 Pa it forms at 10^-7.2 s⁻¹ for each site. That first reaction has doubts of its own.", "Some of these results are doubtful; see the notes after them."], "binding": {"value": {"quantity": "adsorption energy, which is negative where it binds. With its sign turned it's the barrier to desorption, if none lies in the way of adsorption", "eV": {"r²SCAN+rVV10": -0.12, "HSE06-D3(BJ)": -0.18, "optB88-vdW": -0.15, "rev-vdW-DF2": -0.12, "r²SCAN+rVV10 on a finer k-mesh": -0.12}, "agreement": "The slab's 4 methods with dispersion agree on the sign, and span 0.06 eV, or 50% of r²SCAN+rVV10's value."}, "held_by": "no bond or hydrogen bond, going by distances", "shortest_distances_Å": {"its H to the face's H": 2.11}, "states": {"the surface alone": {"bonded_neighbours_Å": {"H101": "O100 0.96"}, "bader_charges_e": {"H101": 0.6}, "gap_eV": {"r²SCAN+rVV10": 0.03, "HSE06-D3(BJ)": 0.42}, "band_edges_from_the_vacuum_eV": {"HSE06-D3(BJ)": {"highest_filled": -6.5, "lowest_empty": -6.07}}, "dipole_e_Å": 0.2}, "the free molecule": {"bonded_neighbours_Å": {"H117": "H118 0.74", "H118": "H117 0.74"}, "bader_charges_e": {"H117": 0.0, "H118": 0.0}, "homo_lumo_gap_eV": {"r²SCAN+rVV10": 10.91, "HSE06-D3(BJ)": 11.49}}, "the bound molecule": {"bonded_neighbours_Å": {"H101": "O100 0.97", "H117": "H118 0.75", "H118": "H117 0.75"}, "bader_charges_e": {"H101": 0.61, "H117": -0.01, "H118": 0.02, "sum over the atoms from the gas": 0.01}, "gap_eV": {"r²SCAN+rVV10": 0.03, "HSE06-D3(BJ)": 0.43}, "dipole_e_Å": 0.21}}, "vibrations": {"method": "r²SCAN+rVV10, harmonic, with imaginary wavenumbers written as negative", "moving_atoms": "H2", "zero_point_energy_less_the_reactants_eV": 0.07, "wavenumbers_per_cm": [4342, 450, 291, 227, 153, 112]}, "positions_Å": "O100 9.13 9.17 17.34; H101 8.40 8.63 17.65; H117 7.31 6.93 18.26; H118 6.72 7.35 18.09"}, "notes_on_the_binding": ["HSE06-D3(BJ)'s values are less sure, since the program warned of the surface alone and the bound molecule (dispersion reference change)."], "reactions": [{"sort": "displacement of the whole fragment from the face", "equation": "Mo(CO)₅* + H₂ → Mo(CO)₅(H₂), which leaves the face", "outcome": "DFT joined no sound path from the reactants to the product. Nor did it find a saddle near the proposed top.", "doubts": ["Some of these results are doubtful; see the notes after them."], "values": [{"quantity": "barrier, from the bound molecule to the constrained top", "eV": {"r²SCAN+rVV10": 0.6, "HSE06-D3(BJ)": 0.43, "optB88-vdW": 0.68, "rev-vdW-DF2": 0.66, "r²SCAN+rVV10 on a finer k-mesh": 0.6}, "agreement": "The slab's 4 methods with dispersion span 0.25 eV, or 42% of r²SCAN+rVV10's value."}, {"quantity": "energy of the constrained top, from the reactants apart", "eV": {"r²SCAN+rVV10": 0.48, "HSE06-D3(BJ)": 0.25, "optB88-vdW": 0.53, "rev-vdW-DF2": 0.54, "r²SCAN+rVV10 on a finer k-mesh": 0.48}, "agreement": "The slab's 4 methods with dispersion agree on the sign, and span 0.29 eV, or 60% of r²SCAN+rVV10's value."}, {"quantity": "reaction energy with the by-product in the gas, from the reactants apart", "eV": {"r²SCAN+rVV10": 0.77, "HSE06-D3(BJ)": 0.58, "optB88-vdW": 1.0, "rev-vdW-DF2": 0.72, "r²SCAN+rVV10 on a finer k-mesh": 0.77}, "agreement": "The slab's 4 methods with dispersion agree on the sign, and span 0.42 eV, or 55% of r²SCAN+rVV10's value."}], "notes": ["HSE06-D3(BJ)'s values are less sure, since the program warned of the surface before the step, the surface after the step, the leaving gas and the constrained top (dispersion reference change, gap may close)."], "states": [{"state": "the constrained top", "lengths_Å": {"Mo106–H118": 2.11, "Mo106–O10": 2.84, "Mo106–H117": 2.06, "H117–H118": 0.78}, "bonded_neighbours_Å": {"O10": "Mo57 1.69", "Mo106": "C113 1.97, C107 2.05, C109 2.05, C115 2.06, C111 2.06, H117 2.06, H118 2.11", "H117": "H118 0.78, Mo106 2.06", "H118": "H117 0.78, Mo106 2.11"}, "bader_charges_e": {"O10": -0.81, "Mo106": 1.44, "H117": -0.03, "H118": 0.03}, "moments_muB": {"cell": -0.46, "Mo106": -0.15, "Mo45": -0.14}, "gap_eV": {"r²SCAN+rVV10": 0.01, "HSE06-D3(BJ)": 0.07}, "dipole_e_Å": 0.29}, {"state": "the surface after the step", "is": "a minimum", "bonded_neighbours_Å": {"O10": "Mo57 1.67"}, "bader_charges_e": {"O10": -0.73}, "gap_eV": {"r²SCAN+rVV10": 2.26, "HSE06-D3(BJ)": 3.27}, "band_edges_from_the_vacuum_eV": {"r²SCAN+rVV10": {"highest_filled": -8.38, "lowest_empty": -6.12}, "HSE06-D3(BJ)": {"highest_filled": -9.17, "lowest_empty": -5.9}}, "dipole_e_Å": 0.26}], "positions_Å": {"the constrained top": "O10 2.62 0.81 17.60; Mo57 2.21 -0.28 16.38; Mo106 2.98 3.49 18.43; C107 4.85 4.32 18.61; O108 5.85 4.84 18.77; C109 2.39 5.08 17.28; O110 2.06 6.03 16.74; C111 3.57 2.03 19.76; O112 3.89 1.27 20.55; C113 2.48 4.55 20.01; O114 2.20 5.20 20.92; C115 1.02 2.86 18.41; O116 -0.09 2.59 18.47; H117 4.00 2.62 16.87; H118 3.38 2.88 16.46", "the surface after the step": "O10 2.62 0.85 17.58; Mo57 2.22 -0.24 16.38"}, "notes_on_the_results": {"doubts": ["Its top is no saddle, but a structure on the way that stands in for one, so it's rough."]}}, {"sort": "displacement of the fragment's CO", "equation": "Mo(CO)₅* + H₂ → Mo(CO)₄(H₂)* + CO", "outcome": "DFT joined no sound path from the reactants to the product. Nor did it find a saddle near the proposed top.", "doubts": ["Some of these results are doubtful; see the notes after them."], "values": [{"quantity": "barrier, from the bound molecule to the constrained top", "eV": {"r²SCAN+rVV10": 1.37, "HSE06-D3(BJ)": 1.35, "optB88-vdW": 1.36, "rev-vdW-DF2": 1.39, "r²SCAN+rVV10 on a finer k-mesh": 1.37}, "agreement": "The slab's 4 methods with dispersion span 0.04 eV, or 3% of r²SCAN+rVV10's value."}, {"quantity": "energy of the constrained top, from the reactants apart", "eV": {"r²SCAN+rVV10": 1.24, "HSE06-D3(BJ)": 1.17, "optB88-vdW": 1.21, "rev-vdW-DF2": 1.27, "r²SCAN+rVV10 on a finer k-mesh": 1.24}, "agreement": "The slab's 4 methods with dispersion agree on the sign, and span 0.10 eV, or 8% of r²SCAN+rVV10's value."}, {"quantity": "reaction energy with the by-product in the gas, from the reactants apart", "eV": {"r²SCAN+rVV10": 0.9, "HSE06-D3(BJ)": 0.66, "optB88-vdW": 0.98, "rev-vdW-DF2": 0.98, "r²SCAN+rVV10 on a finer k-mesh": 0.9}, "agreement": "The slab's 4 methods with dispersion agree on the sign, and span 0.32 eV, or 36% of r²SCAN+rVV10's value."}], "notes": ["HSE06-D3(BJ)'s values are less sure, since the program warned of the surface before the step, the adsorbed complex, the surface after the step and the constrained top (dispersion reference change).", "optB88-vdW's values are less sure, since the program warned of the surface after the step (changed order)."], "states": [{"state": "the constrained top", "lengths_Å": {"Mo106–H118": 2.7, "Mo106–C115": 3.44, "Mo106–H117": 2.49, "H117–H118": 0.75}, "bonded_neighbours_Å": {"Mo106": "C107 1.92, C113 1.98, C111 2.05, C109 2.06, O10 2.08", "C115": "O116 1.13", "H117": "H118 0.75", "H118": "H117 0.75"}, "bader_charges_e": {"Mo106": 1.49, "C115": 1.18, "H117": -0.01, "H118": 0.02}, "gap_eV": {"r²SCAN+rVV10": 0.02, "HSE06-D3(BJ)": 0.34}, "dipole_e_Å": 0.32}, {"state": "the surface after the step", "is": "a minimum", "lengths_Å": {"Mo106–H118": 1.98, "Mo106–H117": 1.97, "H117–H118": 0.8}, "bonded_neighbours_Å": {"Mo106": "H117 1.97, H118 1.98, C107 2.01, C113 2.01, C115 2.05, C111 2.06, O10 2.10", "H117": "H118 0.80, Mo106 1.97", "H118": "H117 0.80, Mo106 1.98"}, "bader_charges_e": {"Mo106": 1.55, "H117": 0.01, "H118": 0.0}, "moments_muB": {"cell": 0.0, "Mo45": 0.43, "Mo106": -0.43}, "gap_eV": {"r²SCAN+rVV10": 0.01, "HSE06-D3(BJ)": 0.35}, "band_edges_from_the_vacuum_eV": {"HSE06-D3(BJ)": {"highest_filled": -5.9, "lowest_empty": -5.55}}, "dipole_e_Å": 0.62}], "notes_on_the_results": {"doubts": ["Its top is no saddle, but a structure on the way that stands in for one, so it's rough.", "The program warned of the electronic state or energy of the surface after the step (changed order)."]}}], "other_sorts_that_were_searched": [{"sort": "scission of its H–H bond across the fragment's bond to the face", "equation": "Mo(CO)₅* + H₂ → MoH(CO)₅* + H*, with that H on an atom that held the fragment", "outcome": "In DFT its product fell back, with no barrier."}], "rates": {"about": "Rates are by transition-state theory, from each named method's energies on r²SCAN+rVV10's structures, with a value for each temperature. The spread is the range of the methods' logarithms. rev-vdW-DF2 and optB88-vdW are close kin, so their agreement shows little. Gases are ideal, with their translation, rigid rotation, symmetry number and spin. Calculated vibrations are r²SCAN+rVV10's harmonic ones, of the whole molecule and of the surface's light atoms that it engages. A small imaginary one counts as real, and any under 50 cm⁻¹ is raised to that. Estimated vibrations come from a rule of ours, which turns a gas's rigid motions into soft vibrations and is fitted to calculated ones, so their prefactors are only typical ones. On 919 calculated states, most of them outside that fit, it misses the free energy's thermal part by 12% on average (about 13-fold in a rate at 280 °C), and by far more with bulky ligands, so it's shifted to match a like calculated state where there is one. Where H₂ meets a precursor's fragment, the estimate for a top or an added product is instead the median of the like calculated ones, which misses those by 7% on average. Every site is taken to cover 0.2 nm², to match the calculated one, to ignore its neighbours and to trap each molecule that strikes it while it's empty. Desorption follows from that by detailed balance. “At once” marks a constant over kT/h, about 10¹³ s⁻¹, where this theory fails and no spread is given. A reaction's rate is how fast an unreacted site is converted for good, if that were its only reaction. A product can fall back until its by-product leaves, or until a further step uses it up, which is assumed to take a second. Only the time that a site spends unreacted is counted, so a rate can exceed that step's. The rate includes the wait for a molecule, so it can't exceed the collisions, and methods that all reach that limit may still differ on the barrier. Tunnelling, other conformers and a weakly bound molecule's free gliding are left out, so the spread isn't the whole error. These are single steps on an ideal face, and not rates of growth.", "celsius": [150, 250, 350, 450], "log10_collisions_with_a_site_per_second": [5.3, 5.2, 5.2, 5.1], "the_whole_molecule": {"vibrations": "calculated", "entropy_of_adsorption_J_per_mol_K_at_250_C_and_1_bar": -83, "desorption": {"log10_rate_constant_per_second": {"r²SCAN+rVV10": ["at once", "at once", 13.1, 13.1], "rev-vdW-DF2": ["at once", "at once", "at once", 13.1], "optB88-vdW": [12.7, 12.8, 12.9, 12.9], "HSE06-D3(BJ)": [12.3, 12.5, 12.7, 12.7], "spread": [null, null, null, 0.4]}}, "log10_share_of_sites_taken_if_it_did_not_react": {"r²SCAN+rVV10": [-7.7, -7.9, -7.9, -8.0], "rev-vdW-DF2": [-7.8, -7.9, -8.0, -8.0], "optB88-vdW": [-7.4, -7.6, -7.7, -7.8], "HSE06-D3(BJ)": [-7.1, -7.3, -7.5, -7.6], "spread": [0.7, 0.6, 0.5, 0.4]}}, "reactions": [{"equation": "Mo(CO)₅* + H₂ → Mo(CO)₅(H₂), which leaves the face", "note": "A constrained structure stands in for its transition state, so its rate is rough.", "vibrations": "calculated and estimated", "over_its_transition_state_from_the_bound_molecule": {"log10_prefactor_per_second_at_250_C": 11.7, "arrhenius_activation_energy_eV_at_250_C": {"r²SCAN+rVV10": 0.57, "rev-vdW-DF2": 0.63, "optB88-vdW": 0.64, "HSE06-D3(BJ)": 0.4}, "log10_rate_constant_per_second": {"r²SCAN+rVV10": [5.0, 6.3, 7.8], "rev-vdW-DF2": [4.3, 5.7, 6.7, 7.4], "optB88-vdW": [4.1, 5.5, 6.5], "HSE06-D3(BJ)": [7.0, 7.9, 8.5, 9.0]}}, "log10_chance_that_a_colliding_molecule_reacts_before_it_leaves": {"r²SCAN+rVV10": [-8.0, -6.8, -6.0, -5.3], "rev-vdW-DF2": [-8.8, -7.4, -6.5, -5.8], "optB88-vdW": [-9.1, -7.4, -6.4, -5.7], "HSE06-D3(BJ)": [-5.3, -4.6, -4.1, -3.8], "spread": [3.8, 2.8, 2.4, 2.0]}, "log10_rate_per_site_per_second_if_it_were_the_only_reaction": {"r²SCAN+rVV10": [-2.7, -1.6, -0.8, -0.2], "rev-vdW-DF2": [-3.5, -2.2, -1.3, -0.6], "optB88-vdW": [-3.9, -2.2, -1.2, -0.6], "HSE06-D3(BJ)": [-0.1, 0.6, 1.0, 1.4], "spread": [3.8, 2.8, 2.3, 2.0]}}, {"equation": "Mo(CO)₅* + H₂ → Mo(CO)₄(H₂)* + CO", "note": "A constrained structure stands in for its transition state, so its rate is rough.", "vibrations": "calculated and estimated", "over_its_transition_state_from_the_bound_molecule": {"log10_prefactor_per_second_at_250_C": 14.3, "log10_rate_constant_per_second": {"r²SCAN+rVV10": [-1.8, 1.3, 3.4, 4.9], "rev-vdW-DF2": [-2.0, 1.1, 3.2, 4.8], "optB88-vdW": [-1.7, 1.3, 3.4, 4.9], "HSE06-D3(BJ)": [-1.6, 1.5, 3.5, 5.0], "spread": [0.4, 0.4, 0.3, 0.2]}}, "log10_rate_per_site_per_second_if_it_were_the_only_reaction": {"r²SCAN+rVV10": [-9.5, -6.5, -4.5, -3.1], "rev-vdW-DF2": [-9.8, -6.8, -4.7, -3.2], "optB88-vdW": [-9.2, -6.3, -4.3, -2.9], "HSE06-D3(BJ)": [-8.6, -5.8, -3.9, -2.6], "spread": [1.2, 1.0, 0.8, 0.6]}}]}, "notes_on_the_results": {"doubts": ["D3's coefficients for Mo switch near these structures, by a step of about 0.18 eV for each such atom, so HSE06-D3(BJ)'s values are less sure."]}, "run_times": ["r²SCAN+rVV10 relaxation, with the learned potential PET-MAD choosing the steps, 17 runs (105 to 118 atoms): 391 to 1,614 s each on 16 vCPUs (AMD EPYC, Intel Xeon).", "r²SCAN+rVV10 single point, with a search for lower electronic states, 26 runs (105 to 118 atoms): 250 to 2,626 s each on 16 vCPUs (AMD EPYC, Intel Xeon).", "r²SCAN+rVV10 relaxation of a molecule in the DFT code, with the learned potential PET-MAD choosing the steps, 3 runs (2 to 13 atoms): 13 to 89 s each on 8 vCPUs (AMD EPYC, Intel Xeon).", "r²SCAN+rVV10 single point of a molecule in the DFT code, with a search for lower electronic states, 6 runs (2 to 13 atoms): 18 to 174 s each on 8 vCPUs (AMD EPYC, Intel Xeon).", "search for the step's paths with the learned potential PET-MAD and D3(BJ), 3 runs (118 atoms): 3,860 to 6,892 s each on 16 vCPUs (AMD EPYC, Intel Xeon).", "first guesses at the step's saddles with the learned potential PET-MAD and D3(BJ), 3 runs (118 atoms): 501 to 530 s each on 16 vCPUs (AMD EPYC).", "searches for saddles and their ends with a learned potential, and not DFT, 9 runs (118 atoms): 24 to 405 s each on one shared H100.", "turning groups about their bonds, with no energies, 3 runs: 2 s each on 4 vCPUs (AMD EPYC).", "checks of the proposed structures with the learned potential PET-MAD and D3(BJ), 3 runs (118 atoms): 292 to 518 s each on 8 vCPUs (AMD EPYC, Intel Xeon).", "r²SCAN+rVV10 search for saddles and their ends in the DFT code, with the learned potential PET-MAD choosing the steps, 4 runs (118 atoms): 5,005 to 13,344 s each on 32 vCPUs (AMD EPYC, Intel Xeon).", "r²SCAN+rVV10 search for saddles and their ends in the DFT code, with the learned potential PET-MAD choosing the steps, 2 runs (118 atoms): 2,307 to 3,679 s each on 16 vCPUs (AMD EPYC).", "search for the lowest product with the learned potential PET-MAD and D3(BJ), 2 runs (118 atoms): 239 to 441 s each on 16 vCPUs (AMD EPYC, Intel Xeon).", "r²SCAN+rVV10 search near a path's top in the DFT code, with the learned potential PET-MAD choosing the steps, 2 runs (118 atoms): 1,115 to 1,506 s each on 16 vCPUs (Intel Xeon).", "rev-vdW-DF2 single point, with a search for lower electronic states, 6 runs (105 to 118 atoms): 132 to 482 s each on 16 vCPUs (AMD EPYC, Intel Xeon).", "optB88-vdW single point, with a search for lower electronic states, 6 runs (105 to 118 atoms): 97 to 278 s each on 16 vCPUs (AMD EPYC, Intel Xeon).", "HSE06-D3(BJ) single point, with a search for lower electronic states, 6 runs (105 to 118 atoms): 573 to 1,662 s each on 16 vCPUs (AMD EPYC, Intel Xeon).", "anneals by molecular dynamics, and relaxations with a learned potential, and not DFT, 2 runs (105 to 116 atoms): 20 to 35 s each on one shared H100.", "rev-vdW-DF2 single point of a molecule in the DFT code, with a search for lower electronic states, 3 runs (2 to 13 atoms): 10 to 81 s each on 8 vCPUs (AMD EPYC, Intel Xeon).", "optB88-vdW single point of a molecule in the DFT code, with a search for lower electronic states, 3 runs (2 to 13 atoms): 10 to 82 s each on 8 vCPUs (AMD EPYC, Intel Xeon).", "HSE06-D3(BJ) single point of a molecule in the DFT code, with a search for lower electronic states, 2 runs (2 atoms): 9 to 30 s each on 8 vCPUs (AMD EPYC, Intel Xeon).", "HSE06-D3(BJ) single point of a molecule in the DFT code, with a search for lower electronic states (13 atoms): 31 s on 16 vCPUs (AMD EPYC).", "r²SCAN+rVV10 force constants by finite differences in the DFT code, 5 runs (105 to 118 atoms): 153 to 2,567 s each on 16 vCPUs (AMD EPYC, Intel Xeon).", "r²SCAN+rVV10 force constants by finite differences in the DFT code, 3 runs (2 to 13 atoms): 25 to 1,241 s each on 8 vCPUs (AMD EPYC, Intel Xeon)."]}